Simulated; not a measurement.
{"formula": "Cu2HgSnTe2Se2", "space_group": "C2", "property": "point defect", "of": {"defect": "Hg vacancy"}, "method": {"name": "HSE06 supercell at one k-point, with the atoms held where r²SCAN+rVV10 left them after a search in PBEsol, and corrected for its size", "program": "VASP 6.6.1, with our DFT code for the band gap and the permittivities, and pydefect 0.10.1 for the correction", "known_error": "This sort of defect wasn't checked systematically, but donors' levels deeper than 0.1 eV were 0.3 eV from measured ones on average, and anion vacancies' 0.5 eV; those tests had no host whose gap r²SCAN closes."}, "notes": ["The remaining notes are on the crystal's structure and ground state.", "r²SCAN+rVV10 puts Cu's and Ag's filled d levels too high, so such a compound's gap is typically 0.6 to 1.1 eV too narrow, and can close."], "caution": "Some of these results are doubtful; see the notes after them.", "structure": {"cell": {"a": 13.254, "b": 6.028, "c": 6.018, "beta": 116.4}, "sites": [["Cu", "4c", 0.2499, 0, 0.2766], ["Hg", "2a", 0, 0.4976, 0], ["Sn", "2b", 0, 0.0284, 0.5], ["Te", "4c", 0.1451, 0.7609, 0.8873], ["Se", "4c", 0.14, 0.2514, 0.3918]], "relaxed_in": "r²SCAN+rVV10", "starting_structure": "a calculated one from the Open Quantum Materials Database"}, "values": {"host_band_gap_eV": 0.37, "stable_charges": [0, -1, -2], "further_charges_may_be_stable": true, "transition_levels": [{"charges": "0/-1", "above_valence_band_eV": null, "below_conduction_band_eV": null}, {"charges": "-1/-2", "above_valence_band_eV": null, "below_conduction_band_eV": null}]}, "ground_state": {"method": "r²SCAN+rVV10", "program": "our DFT code", "energy_above_hull_meV_per_atom": 23, "magnetic_order": "none"}, "notes_on_the_results": {"notes": ["Charges from +2 to −2 were calculated, in a supercell of 48 atoms whose images lie 11.2 Å apart. There, at one mean-value k-point, away from Γ, VASP relaxed 13 defect structures with PBEsol, and then, with r²SCAN+rVV10, the best at each charge that the defect held. A relaxation stops, often at its first step in the second functional, once it is predicted to gain under 4 meV more in the first or 8 meV in the second, and that gain is counted. One that runs out of steps may have up to 50 meV left. The size correction (after Kumagai and Oba) uses a static permittivity of 17 to 20 by axis, from our DFT code's perturbation theory with r²SCAN. That functional gives this crystal next to no gap, so the permittivity is a rough one, from a coarse k-mesh that avoids the points of high symmetry.", "VASP then ran HSE06 on two of the defect's structures and on the perfect cell, with the atoms held. Those are the states that were stable in r²SCAN or might become so, and the hybrid hasn't tested any other charge. The valence-band top is the perfect cell's highest level, moved by r²SCAN's step from its k-point to the true top, and the gap of 0.4 eV is HSE06's by our DFT code. Spin–orbit coupling is left out, and may narrow that gap by up to a few tenths of an eV.", "A carrier is widely spread in the hybrid. In so small a cell its exchange with itself and the size correction then make its level too deep, so that isn't settled. In our tests such acceptors came out 0.15 to 0.35 eV deeper than measured.", "As the Fermi level rises through the gap, the defect's charge goes from 0 to −1, then −2. (0/−1) isn't settled: at a charge of 0, a further hole may well be held like the one before it, but this method can't show by how much. (−1/−2) isn't settled, and came out 0.34 eV above the valence-band top and 0.03 eV below the conduction-band bottom. It isn't known whether the defect can turn positive.", "Counting from the valence-band top, the study from r²SCAN+rVV10's energies, in the same gap, has (0/−1) shallow, about 0.044 eV from the valence-band top by a hydrogen-like model; (−1/−2) shallow, about 0.17 eV from the valence-band top by a hydrogen-like model.", "At a charge of −2, its 2 nearest Se (at first 2.70 Å away) move about 0.2 Å inwards, and its 2 nearest Te (at first 2.80 Å away) move about 0.3 Å inwards. At a charge of −1, with one unpaired electron and 35% of the atoms' spin on two Te and two Cu, its 2 nearest Se (at first 2.70 Å away) move about 0.2 Å inwards, and its 2 nearest Te (at first 2.80 Å away) move about 0.35 Å inwards.", "At a charge of −1 a carrier has a wide orbital, which in so small a cell gains up to 0.10 eV too much by exchange with itself, so it may be bound that much less.", "At a charge of 0 or above, the vacancy's holes can bond the anions around it in many ways. So further starting structures brought those anions together, or moved one towards the empty site. The most promising new structures, if any, were also relaxed in r²SCAN+rVV10, and count where it finds them clearly lower. A still lower one isn't ruled out. That near the conduction-band bottom, and at so high a charge, (−1/−2) may not lie in the gap at all, given the error of the correction for the cell's size.", "In r²SCAN+rVV10 the crystal's bands meet or nearly do, so its step to the valence-band top is rough."]}, "run_times": {"this_property": ["Our DFT code, r²SCAN single point, 2 runs (8 atoms): 18 s (50 k-points) and 82 s (432 k-points) on 4 vCPUs (Intel Xeon Platinum 8488C).", "Our DFT code, r²SCAN single point with band energies, 3 runs (8 atoms): from 15 s (5×5×5 k-mesh, bands at 4 k-points) to 2.2 min (200 k-points, bands at 296 k-points) on 4 vCPUs (Intel Xeon), summing to 2.8 min.", "Our DFT code, r²SCAN single point with band energies (8 atoms, 200 k-points, bands at 10 k-points): 6 s on 16 vCPUs (AMD EPYC).", "Our DFT code, HSE06 single point with band energies, 3 runs (8 atoms, 75 k-points): from 2.5 min (bands at 2 k-points) to 3.4 min (bands at 5 k-points) on 16 vCPUs (AMD EPYC), summing to 8.8 min.", "Our DFT code, HSE06 single point (8 atoms, 75 k-points): 73 s on 16 vCPUs (AMD EPYC).", "Our DFT code, r²SCAN DFPT permittivity and Born charges with their ground state (8 atoms, 42 k-points): 3.0 min on 16 vCPUs (AMD EPYC).", "Our DFT code, r²SCAN DFPT Γ-point phonons with their ground state (8 atoms, 42 k-points): 78 min on 4 vCPUs (Intel Xeon 6975P-C).", "pydefect, finite-size charge corrections, 8 runs: 2 to 3 s each on 4 vCPUs, summing to 18 s.", "Its runs, timed or not, include those on the perfect crystal, and the semilocal search for the defect's structures."]}}